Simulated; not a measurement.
{"formula": "MgMnGaO4", "space_group": "P4_122", "property": "Bader charges", "method": {"name": "r²SCAN+U (U = 1.7 eV on Mn), with Bader's analysis of the density", "program": "our DFT code", "known_error": "In our tests on over 100 crystals, our DFT code's and VASP's mean charges of an element differed by 0.01 e in the median, and by about 0.3 e at most, in perchlorates, where our DFT code's match a calculation with all the electrons."}, "notes": ["A Bader charge is not an oxidation state: in a salt it's usually smaller, and in an alloy it also counts how the atoms share the space.", "Our own script averages the atoms' charges, and gives any maximum of the density on a bond between two like atoms of a non-metal or metalloid to those atoms.", "The remaining notes are on the crystal's structure and ground state.", "In our tests on oxides, the gap in r²SCAN with a U missed measured ones by 0.5 eV on average, and was about as often too wide as too narrow.", "r²SCAN+U can choose the wrong magnetic order, or give one to a crystal that really has none."], "caution": "The crystal's structure or ground state is in some doubt; see the notes after the results.", "structure": {"cell": {"a": 5.77, "c": 8.703}, "sites": [["Mg", "4a", 0, 0.2451, 0], ["Mn", "4b", 0.5, 0.2436, 0], ["Ga", "4c", 0.2568, 0.2568, 0.375], ["O", "8d", 0.0077, 0.2583, 0.752], ["O", "8d", 0.2587, 0.4802, 0.0008]], "relaxed_in": "r²SCAN+U (U = 1.7 eV on Mn)", "starting_structure": "a calculated one from the Open Quantum Materials Database"}, "values": {"mean_charges_e": {"Mg": 1.75, "Mn": 1.83, "Ga": 1.94, "O": -1.38}, "mean_basin_volumes_Å3": {"Mg": 4.4, "Mn": 7.7, "Ga": 8.9, "O": 12.9}}, "ground_state": {"method": "r²SCAN+U", "program": "our DFT code", "energy_above_hull_meV_per_atom": 10, "magnetic_order": "antiferromagnetic"}, "notes_on_the_results": {"notes": ["The remaining notes are on the crystal's structure and ground state.", "In rougher runs, whose k-points may differ, another magnetic order has nearly the lowest one's energy, and a gap in r²SCAN+U that is about 0.5 eV narrower."]}, "run_times": {"this_property": ["Our DFT code, r²SCAN+U single point with Bader charges (56 atoms, 96 k-points, spin-polarised): 2.3 min on 16 vCPUs (AMD EPYC)."]}}